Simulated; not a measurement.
{"formula": "MgIrPdGa", "space_group": "F-43m", "property": "plasma frequency and Fermi velocity", "method": {"name": "r²SCAN", "program": "The DFT code and BoltzTraP2 26.3.1", "known_error": "In our tests on 28 metals, its plasma frequencies missed the measured ones by 13% in the median and were mostly too high, most of all in the magnets Fe and FeSn, at 1.7 and 2.6 times the measured."}, "notes": ["BoltzTraP2 interpolated the bands from 120 irreducible k-points. The sums over the Fermi surface are at 300 K, without spin–orbit coupling. The plasma frequency is Drude's, unscreened. All electrons are taken to have one mean free path λ, which isn't calculated. Correlations that make electrons heavier are left out."], "caution": "The crystal's structure or ground state is in some doubt; see the notes after the results.", "values": {"plasma_frequency_eV": 5.93, "rms_fermi_velocity_1e5_m_per_s": 7.33, "resistivity_times_mean_free_path_1e-16_ohm_m2": 11.5}, "structure": {"cell": {"a": 6.131}, "sites": [["Mg", "4a", 0, 0, 0], ["Ir", "4c", 0.25, 0.25, 0.25], ["Pd", "4d", 0.75, 0.75, 0.75], ["Ga", "4b", 0.5, 0.5, 0.5]], "relaxed_in": "r²SCAN", "starting_structure": "a calculated one from the Alexandria database"}, "ground_state": {"method": "r²SCAN", "program": "dft", "energy_above_hull_meV_per_atom": 28, "magnetic_order": "none"}, "notes_on_the_results": {"notes": ["On their own k-mesh, these sums have 0.36 states per eV and atom at the Fermi level.", "The remaining notes are on the crystal's structure and ground state.", "Another structure of this formula, one from Alexandria in space group Pmmm, lies 28 meV per atom below the crystal."]}, "run_times": {"this_property": ["r²SCAN single point with band energies, 3 runs (4 atoms, 9×9×9 k-mesh): from 7 s (bands at 56 k-points) to 14 s (bands at 320 k-points) on 4 vCPUs (AMD EPYC), summing to 29 s.", "BoltzTraP2, band interpolation and Boltzmann transport, 2 runs (4 atoms, 3 bands): 5 s (56 irreducible k-points) and 6 s (120 irreducible k-points) on 4 vCPUs (AMD EPYC).", "Together these used 2.7 vCPU-minutes."]}}